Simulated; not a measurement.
{"formula": "Sr5Bi2O2", "space_group": "P4/mmm", "property": "vacancy", "of": {"defect": "Sr vacancy", "site": ["Sr", "4i", 0, 0.5, 0.2794], "charge": 0}, "method": {"name": "r²SCAN+rVV10 supercell, relaxed in a fixed cell", "program": "dft", "known_error": "In 25 pure metals the vacancy's energy was 0.3 eV from the measured one on average and up to 1.1 eV off, and five vacancies other than O's in compounds with a gap were 0.2 to 1.1 eV too low; no alloy or metallic compound was checked, and of magnetic compounds only two oxides, whose O vacancies were 0.3 and 0.9 eV too high."}, "notes": ["It is in a supercell of 72 atoms that repeats every 14.2 Å.", "In the compound the chemical potential of Sr is at most its element's, and wherever it is lower, the vacancy costs less by as much.", "Only the neutral defect was calculated, though in a crystal with a gap a charged one may cost less.", "An element's sites are numbered in the order in which the structure lists them.", "The values leave out spin–orbit coupling.", "The remaining notes are on the crystal's structure and ground state.", "The ground state's two gaps alone don't show whether spin–orbit coupling has inverted the bands.", "Without spin–orbit coupling, the gap in r²SCAN+rVV10 of a compound of Pb, Bi or Po can be far wider than the real one, as it is in PbTe and Bi₂Te₃.", "With spin–orbit coupling a gap in r²SCAN+rVV10 is usually too narrow, unless the bands are inverted, so it needn't be nearer the real one than the gap without."], "caution": "Some of these results are doubtful; see the notes after them.", "values": {"formation_energy_with_its_atom_put_in_its_element_eV": 3.52, "the_same_with_no_atom_moved_eV": 5.03, "element_as": "fcc Sr (space group Fm-3m, ferromagnetic in r²SCAN+rVV10, unlike the real metal; the moments lower that metal by about 8 meV per Sr atom)", "change_of_net_moment_muB": 0.0}, "structure": {"cell": {"a": 5.063, "c": 10.015}, "sites": [["Sr", "1a", 0, 0, 0], ["Sr", "4i", 0, 0.5, 0.2794], ["Bi", "1c", 0.5, 0.5, 0], ["Bi", "1d", 0.5, 0.5, 0.5], ["O", "2g", 0, 0, 0.2404]], "relaxed_in": "r²SCAN+rVV10", "starting_structure": "a calculated one from the Alexandria database"}, "ground_state": {"method": "r²SCAN+rVV10", "program": "dft", "energy_above_hull_meV_per_atom": 61, "magnetic_order": "none"}, "notes_on_the_results": {"notes": ["Of the sites that DFT relaxed, the cheapest is Sr2.", "Relaxing moves the nearest atoms: 2 O by 0.37 Å outwards.", "The crystal's gap in r²SCAN+rVV10 is 0.96 eV, and the vacancy leaves 2.0 holes in the valence band or near it. Electrons or holes crowd the band of so small a cell, and an estimate of that, 0.44 eV, has been taken off the energy. Even so, the vacancy's energy can lie 0.5 eV from a lone one's.", "Many real oxides, nitrides and halides trap a hole on one or two anions beside a cation's vacancy, and a functional without exact exchange tends to spread it. So such a vacancy's empty levels may lie much deeper in the gap, and nothing here shows that it is a shallow acceptor.", "A learned potential (PET-OMat) gave DFT its first guesses, and found no other low minimum by pushing the atoms around this vacancy. From the undistorted crystal, DFT reached the same energy. Also relaxed: Sr1, 0.94 eV higher (its largest move is Sr's 0.21 Å)."]}, "run_times": {"this_property": ["The learned potential PET-OMat, relaxations of a supercell with a vacancy (71 atoms, 2 defect positions): 32 s on 16 vCPUs (AMD EPYC).", "r²SCAN+rVV10 relaxation in a fixed cell, 4 runs (2×2×2 k-mesh): from 51 s (71 atoms, 4 steps) to 2.2 min (71 atoms, 5 steps) on 16 vCPUs, summing to 5.2 min.", "r²SCAN+rVV10 single point, 9 runs (71 atoms): from 22 s (2×2×2 k-mesh) to 93 s (3×3×3 k-mesh) on 16 vCPUs (Intel Xeon), summing to 8.3 min.", "r²SCAN+rVV10 single point, 2 runs (9 atoms): 5 s (64 k-points) and 8 s (216 k-points) on 4 vCPUs (AMD EPYC).", "Together these used 3.8 vCPU-hours.", "Its runs, timed or not, include those on the perfect crystal, but not any shared ones behind its element's energy."]}}